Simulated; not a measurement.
{"material": "amorphous Al₁O₀.₆N₀.₆ on Si₃Ge", "family": "amorphous insulators on silicon, germanium and other cubic channels", "design": {"channel": "Si3Ge", "host": "Al", "guest": "Al", "share": 0.5, "nitrogen": 0.5}, "what": "one periodic stack of amorphous Al₁O₀.₆N₀.₆ and Si₃Ge(001), with two interfaces", "formula": "Al71Ge24N49O49Si64", "method": "A stack is periodic, with two abrupt interfaces on Si₃Ge(001), and has no native oxide, interlayer, hydrogen or fixed charge. The insulator has just enough extra anions to take the electrons of the faces' cut bonds. The channel is an unstrained, ordered cell of eight atoms, and not a random alloy. The insulator was melted and quenched between the faces by the learned potential PET-MAD, with every mass set to 25 u, under restraints that keep the channel whole, its back bonds free of anions, the anions apart and the film unpolarised. Then r²SCAN relaxed it for up to about eight steps at one k-point, with the channel's inner planes held, and lined up the two sides by the potentials at their atoms. The insulator's edges are medians over 6 cells of the glass alone, which PET-MAD quenched and r²SCAN relaxed. They are from PBE0 with 1/ε∞ of exact exchange, in one snapshot of PET-MAD's zero-point and 300 K vibrations. The channel's edges are HSE06's at r²SCAN's lattice, with the valence edge raised as spin–orbit coupling raises r²SCAN's. The code is our DFT code, but for the channel's lattice and spin–orbit shift and the glass's ε∞, which are VASP's.", "check_against_measurements": {"summary": "This method failed its check, against internal photoemission from one group on 12 channels and photoemission from seven groups on silicon. Between channels, a change in the insulator's conduction edge over the channel's valence edge was 0.68 eV off (root mean square), where 0.5 was allowed and predicting no change gives 0.70. A change of insulator was 0.69 eV off for electrons, against 0.64, and 0.87 for holes, against 0.92. Without silica, both were about twice as far off as predicting no change. Against internal photoemission, the conduction edges of insulators other than silica lay 0.5 eV too low on silicon, on average, and 0.5 eV too high on germanium. Barriers for holes were 0.7 eV too high on average, and Al₂O₃'s and HfO₂'s on silicon 0.9 to 2.3 eV too high. Nine of the alloy channels weren't compared, SiGe among them. The channel's gap, which the barrier for electrons subtracts, is unchecked, as are the density, the permittivity and the bonds.", "properties": {}}, "caveats": ["The potential feels no long-range field, and it sets where the ions near the interface end up, and so the interface's dipole. Melting eight pairs again in r²SCAN moved their mean barriers by up to 0.7 eV, and the standard errors leave that out.", "A stack has a gap if r²SCAN gives it over 0.3 eV at its one k-point. The others are averaged in, and the mean is unsound if they are the majority.", "By our own rule, a cell is partly crystallised if its cations' strongest Bragg peak is over half a perfect crystal's. Glassy ones have 0.15 to 0.4 of it, and some lie between.", "The hybrid's gaps of these glasses can miss those of real films by about 2 eV either way. Silica's is 9.9 eV against a measured 8.9 (Afanas'ev and Stesmans, 2000)."], "against_photoemission": "This very pair wasn't compared. In the check's Al₂O₃ on Si, the insulator's conduction edge over the channel's valence edge is 1.37 eV below the median of 4 series of measurements (whose values span 0.6 eV), and the barrier for holes is 1.87 eV above the median of 6 series of measurements (whose values span 1.0 eV). In the check's AlN on Si, the insulator's conduction edge over the channel's valence edge is 1.70 eV below one group's measured value, and the barrier for holes is 0.53 eV below what follows from that group's gap of the insulator. Nitrogen moves the valence edge, and this design may miss by another amount.", "this_stack": {"electron_barrier_ev": null, "hole_barrier_ev": null, "r2scan_gap_at_one_k_point_ev": 1.177}, "mean_of_all_stacks": {"electron_barrier_ev": null, "hole_barrier_ev": null, "percent_with_a_gap": 60.0}, "partly_crystallised": false, "strongest_bragg_peak_of_the_cations": 0.129, "mean_atom_of_the_channel_faces": {"bonds_to_insulator_anions": 2.0, "bonds_to_insulator_cations": 0.438, "bonds_along_the_face": 0.0, "share_with_under_four_bonds": 0.0}, "largest_force_left_ev_angstrom": 0.116, "quench_ps": 13.8, "structure_from_learned_potential": {"lattice_angstrom": [[10.99, 0.0, 0.0], [0.0, 10.99, 0.0], [0.0, 0.0, 32.198]], "sites_fractional": [["Si", 0.0268, 0.9973, 0.4306], ["Si", 0.2201, 0.2132, 0.4258], ["Si", 0.019, 0.5131, 0.4278], ["Si", 0.2253, 0.724, 0.4315], ["Si", 0.5063, 0.0478, 0.4328], ["Si", 0.7544, 0.1824, 0.4336], ["Si", 0.514, 0.5178, 0.4251], ["Si", 0.7202, 0.7235, 0.4269], ["Ge", 0.1143, 0.3636, 0.3849], ["Si", 0.3786, 0.1376, 0.3826], ["Ge", 0.1179, 0.8551, 0.3847], ["Si", 0.3745, 0.6295, 0.3852], ["Ge", 0.6405, 0.3653, 0.3905], ["Si", 0.8867, 0.1021, 0.3851], ["Ge", 0.6079, 0.8779, 0.3907], ["Si", 0.8763, 0.6265, 0.386], ["Si", 0.9915, 0.2426, 0.3413], ["Ge", 0.2511, 0.9954, 0.3434], ["Si", 0.993, 0.745, 0.3401], ["Ge", 0.249, 0.4971, 0.3428], ["Si", 0.5073, 0.2568, 0.3419], ["Ge", 0.7447, 0.9916, 0.3431], ["Si", 0.4961, 0.7528, 0.3422], ["Ge", 0.7533, 0.4965, 0.343], ["Si", 0.1236, 0.1264, 0.2987], ["Si", 0.3764, 0.3736, 0.2987], ["Si", 0.1236, 0.6264, 0.2987], ["Si", 0.3764, 0.8736, 0.2987], ["Si", 0.6236, 0.1264, 0.2987], ["Si", 0.8764, 0.3736, 0.2987], ["Si", 0.6236, 0.6264, 0.2987], ["Si", 0.8764, 0.8736, 0.2987], ["Si", 0.9986, 0.0014, 0.2569], ["Si", 0.2514, 0.2486, 0.2569], ["Si", 0.9986, 0.5014, 0.2569], ["Si", 0.2514, 0.7486, 0.2569], ["Si", 0.4986, 0.0014, 0.2569], ["Si", 0.7514, 0.2486, 0.2569], ["Si", 0.4986, 0.5014, 0.2569], ["Si", 0.7514, 0.7486, 0.2569], ["Ge", 0.1236, 0.3736, 0.2143], ["Si", 0.3764, 0.1264, 0.2143], ["Ge", 0.1236, 0.8736, 0.2143], ["Si", 0.3764, 0.6264, 0.2143], ["Ge", 0.6236, 0.3736, 0.2143], ["Si", 0.8764, 0.1264, 0.2143], ["Ge", 0.6236, 0.8736, 0.2143], ["Si", 0.8764, 0.6264, 0.2143], ["Si", 0.9986, 0.2486, 0.1707], ["Ge", 0.2514, 0.0014, 0.1707], ["Si", 0.9986, 0.7486, 0.1707], ["Ge", 0.2514, 0.5014, 0.1707], ["Si", 0.4986, 0.2486, 0.1707], ["Ge", 0.7514, 0.0014, 0.1707], ["Si", 0.4986, 0.7486, 0.1707], ["Ge", 0.7514, 0.5014, 0.1707], ["Si", 0.1236, 0.1264, 0.128], ["Si", 0.3764, 0.3736, 0.128], ["Si", 0.1236, 0.6264, 0.128], ["Si", 0.3764, 0.8736, 0.128], ["Si", 0.6236, 0.1264, 0.128], ["Si", 0.8764, 0.3736, 0.128], ["Si", 0.6236, 0.6264, 0.128], ["Si", 0.8764, 0.8736, 0.128], ["Si", 0.9977, 0.0033, 0.0864], ["Si", 0.2525, 0.2566, 0.0833], ["Si", 0.0006, 0.5032, 0.0847], ["Si", 0.2576, 0.7477, 0.0864], ["Si", 0.4921, 0.0093, 0.0878], ["Si", 0.7572, 0.251, 0.0821], ["Si", 0.508, 0.4947, 0.0845], ["Si", 0.7569, 0.7492, 0.0861], ["Ge", 0.1238, 0.3835, 0.038], ["Si", 0.3957, 0.1473, 0.0413], ["Ge", 0.1341, 0.8832, 0.0472], ["Si", 0.3923, 0.6294, 0.0443], ["Ge", 0.6469, 0.391, 0.0362], ["Si", 0.8871, 0.1254, 0.039], ["Ge", 0.6128, 0.8724, 0.0507], ["Si", 0.8985, 0.6435, 0.0414], ["Si", 0.0313, 0.2336, 0.9929], ["Ge", 0.2404, 0.0358, 0.0059], ["Si", 0.0364, 0.7644, 0.9966], ["Ge", 0.2408, 0.5488, 0.9984], ["Si", 0.5402, 0.2483, 0.9936], ["Ge", 0.7228, 0.0058, 0.0062], ["Si", 0.5266, 0.7374, 0.001], ["Ge", 0.7667, 0.5573, 0.9901], ["N", 0.194, 0.9951, 0.6157], ["Al", 0.0945, 0.9113, 0.7935], ["Al", 0.8893, 0.8226, 0.5015], ["Al", 0.9058, 0.6016, 0.5713], ["O", 0.2679, 0.9619, 0.953], ["Al", 0.0474, 0.2903, 0.6412], ["Al", 0.5551, 0.2651, 0.7835], ["O", 0.3267, 0.7403, 0.5743], ["O", 0.2554, 0.8223, 0.4688], ["Al", 0.7232, 0.5333, 0.8038], ["O", 0.0216, 0.6478, 0.7016], ["O", 0.1391, 0.8937, 0.6897], ["Al", 0.1823, 0.1762, 0.7214], ["Al", 0.6637, 0.2069, 0.5087], ["N", 0.719, 0.3595, 0.7968], ["O", 0.4015, 0.0424, 0.4709], ["O", 0.1259, 0.7817, 0.7608], ["Al", 0.3517, 0.8041, 0.8439], ["O", 0.2961, 0.493, 0.5977], ["Al", 0.5666, 0.7505, 0.6572], ["O", 0.5136, 0.2542, 0.7256], ["N", 0.4277, 0.1549, 0.8101], ["N", 0.5097, 0.5515, 0.5398], ["Al", 0.1033, 0.3818, 0.7674], ["N", 0.387, 0.9144, 0.7485], ["Al", 0.5627, 0.9788, 0.6293], ["Al", 0.1347, 0.8637, 0.8691], ["Al", 0.2145, 0.6536, 0.7801], ["Al", 0.264, 0.5258, 0.6519], ["Al", 0.1698, 0.439, 0.8508], ["N", 0.6111, 0.6255, 0.448], ["N", 0.9208, 0.6875, 0.6181], ["O", 0.5787, 0.5675, 0.8285], ["Al", 0.8954, 0.5758, 0.7269], ["O", 0.6636, 0.7265, 0.5459], ["N", 0.3861, 0.4507, 0.6815], ["Al", 0.5297, 0.4662, 0.6561], ["N", 0.0015, 0.2438, 0.7682], ["O", 0.8111, 0.9306, 0.5372], ["N", 0.4853, 0.3064, 0.946], ["Al", 0.7986, 0.3567, 0.671], ["N", 0.0602, 0.1649, 0.6817], ["Al", 0.3479, 0.5922, 0.558], ["N", 0.4743, 0.1402, 0.6272], ["Al", 0.8559, 0.3417, 0.7653], ["N", 0.658, 0.6798, 0.9835], ["Al", 0.5631, 0.1999, 0.6744], ["N", 0.3659, 0.6762, 0.8053], ["Al", 0.4079, 0.4404, 0.9159], ["Al", 0.3548, 0.1746, 0.5052], ["O", 0.232, 0.5184, 0.5226], ["Al", 0.9238, 0.9497, 0.922], ["Al", 0.6251, 0.5966, 0.5811], ["N", 0.1606, 0.6888, 0.9711], ["N", 0.6222, 0.0375, 0.6852], ["Al", 0.6299, 0.3613, 0.909], ["N", 0.9586, 0.4648, 0.4743], ["Al", 0.3643, 0.9992, 0.7996], ["O", 0.5566, 0.507, 0.9071], ["O", 0.9754, 0.2968, 0.952], ["O", 0.3101, 0.162, 0.8943], ["O", 0.6308, 0.7562, 0.8987], ["N", 0.104, 0.453, 0.6442], ["O", 0.8553, 0.0366, 0.7355], ["O", 0.0764, 0.9898, 0.8993], ["O", 0.2326, 0.3194, 0.7394], ["O", 0.2629, 0.2879, 0.4708], ["O", 0.7634, 0.5008, 0.5763], ["O", 0.7925, 0.8429, 0.7922], ["Al", 0.818, 0.0052, 0.7906], ["N", 0.8312, 0.1968, 0.4841], ["Al", 0.2884, 0.8148, 0.6198], ["Al", 0.2918, 0.8031, 0.947], ["Al", 0.8611, 0.1258, 0.6008], ["O", 0.9772, 0.1028, 0.5611], ["N", 0.2334, 0.9255, 0.8274], ["Al", 0.3909, 0.3677, 0.7292], ["Al", 0.7247, 0.7616, 0.7431], ["N", 0.643, 0.1399, 0.9788], ["Al", 0.0276, 0.1741, 0.8185], ["N", 0.4487, 0.8028, 0.9617], ["O", 0.6821, 0.3768, 0.5001], ["Al", 0.8911, 0.5191, 0.8928], ["N", 0.582, 0.2466, 0.8706], ["Al", 0.5947, 0.6534, 0.5027], ["Al", 0.9044, 0.061, 0.5131], ["N", 0.4251, 0.8896, 0.6514], ["O", 0.8494, 0.098, 0.9181], ["N", 0.724, 0.9178, 0.9544], ["Al", 0.0624, 0.5628, 0.5079], ["Al", 0.5447, 0.1558, 0.5756], ["Al", 0.0651, 0.004, 0.6546], ["O", 0.1687, 0.5039, 0.7973], ["Al", 0.5053, 0.9293, 0.7079], ["Al", 0.8662, 0.7651, 0.8403], ["N", 0.7019, 0.1037, 0.8132], ["O", 0.9647, 0.4627, 0.7566], ["O", 0.3003, 0.0956, 0.6933], ["Al", 0.9884, 0.5742, 0.6529], ["O", 0.8586, 0.8347, 0.8909], ["Al", 0.7408, 0.2554, 0.8432], ["Al", 0.7633, 0.7545, 0.937], ["O", 0.0273, 0.4963, 0.5595], ["Al", 0.3252, 0.2481, 0.8447], ["N", 0.8931, 0.9916, 0.6418], ["N", 0.1505, 0.5867, 0.4515], ["Al", 0.4287, 0.5168, 0.8199], ["Al", 0.8383, 0.8157, 0.6399], ["Al", 0.3365, 0.0531, 0.6409], ["Al", 0.4736, 0.1728, 0.9086], ["Al", 0.1502, 0.4262, 0.5872], ["Al", 0.1686, 0.6116, 0.916], ["Al", 0.6818, 0.878, 0.5662], ["N", 0.4344, 0.4548, 0.4643], ["Al", 0.9403, 0.166, 0.7221], ["O", 0.8045, 0.8226, 0.6973], ["O", 0.4498, 0.406, 0.7795], ["N", 0.7887, 0.3711, 0.8948], ["O", 0.2257, 0.6914, 0.6525], ["N", 0.975, 0.9485, 0.478], ["Al", 0.836, 0.3646, 0.4837], ["Al", 0.6932, 0.0685, 0.9298], ["Al", 0.5204, 0.405, 0.5101], ["N", 0.5617, 0.6067, 0.6318], ["N", 0.066, 0.5151, 0.8858], ["Al", 0.2429, 0.9809, 0.4811], ["O", 0.5671, 0.9912, 0.5706], ["Al", 0.7824, 0.984, 0.6895], ["O", 0.1663, 0.0472, 0.757], ["O", 0.0261, 0.8005, 0.8339], ["N", 0.8382, 0.6013, 0.9395], ["Al", 0.7464, 0.3413, 0.596], ["N", 0.8823, 0.2823, 0.6264], ["N", 0.5515, 0.0249, 0.9016], ["N", 0.763, 0.6093, 0.7556], ["O", 0.1622, 0.2737, 0.8317], ["N", 0.155, 0.0806, 0.4414], ["O", 0.2869, 0.6621, 0.7293], ["N", 0.677, 0.846, 0.6234], ["N", 0.493, 0.2433, 0.5284], ["O", 0.8195, 0.2741, 0.7161], ["O", 0.8615, 0.5002, 0.6786], ["Al", 0.1555, 0.735, 0.7033], ["N", 0.5649, 0.7709, 0.7181], ["Al", 0.4196, 0.743, 0.7511], ["N", 0.1433, 0.1412, 0.9748], ["N", 0.3409, 0.4203, 0.8611], ["O", 0.9546, 0.6873, 0.5244], ["Al", 0.6462, 0.6131, 0.8766], ["Al", 0.1945, 0.0796, 0.9244], ["N", 0.8041, 0.6076, 0.85], ["Al", 0.8967, 0.2527, 0.9081], ["O", 0.9716, 0.8583, 0.9647], ["O", 0.9208, 0.228, 0.8536], ["N", 0.7151, 0.1936, 0.5685], ["Al", 0.2735, 0.4589, 0.4724], ["Al", 0.2525, 0.9613, 0.7214], ["N", 0.6434, 0.3432, 0.6486], ["N", 0.6256, 0.1228, 0.4563], ["O", 0.7701, 0.7739, 0.471], ["Al", 0.1455, 0.1034, 0.5713], ["Al", 0.561, 0.8746, 0.9275], ["O", 0.4727, 0.9136, 0.8319], ["N", 0.2404, 0.0783, 0.5276], ["O", 0.2911, 0.5187, 0.9426], ["N", 0.2495, 0.7559, 0.8926], ["O", 0.1405, 0.261, 0.5941], ["Al", 0.5616, 0.0613, 0.8428], ["O", 0.9769, 0.0208, 0.8085]]}, "structure_after_r2scan": {"lattice_angstrom": [[10.99, 0.0, 0.0], [0.0, 10.99, 0.0], [0.0, 0.0, 32.198]], "sites_fractional": [["Si", 0.0183, 0.9896, 0.43], ["Si", 0.2117, 0.2057, 0.4265], ["Si", 0.0128, 0.5088, 0.4277], ["Si", 0.2217, 0.7166, 0.4315], ["Si", 0.5001, 0.0431, 0.4323], ["Si", 0.7479, 0.1777, 0.4333], ["Si", 0.5061, 0.507, 0.4245], ["Si", 0.7106, 0.7143, 0.427], ["Ge", 0.1096, 0.3595, 0.3855], ["Si", 0.3733, 0.1351, 0.3831], ["Ge", 0.1152, 0.8496, 0.3849], ["Si", 0.3716, 0.624, 0.385], ["Ge", 0.6383, 0.3609, 0.3909], ["Si", 0.8829, 0.0998, 0.385], ["Ge", 0.6045, 0.8743, 0.3914], ["Si", 0.8741, 0.6262, 0.3867], ["Si", 0.9885, 0.2398, 0.3408], ["Ge", 0.2482, 0.9932, 0.3433], ["Si", 0.9907, 0.7426, 0.3395], ["Ge", 0.2454, 0.4942, 0.3427], ["Si", 0.5039, 0.2521, 0.3418], ["Ge", 0.7419, 0.9894, 0.3428], ["Si", 0.4933, 0.7493, 0.3421], ["Ge", 0.7509, 0.4952, 0.3431], ["Si", 0.1236, 0.1264, 0.2987], ["Si", 0.3764, 0.3736, 0.2987], ["Si", 0.1236, 0.6264, 0.2987], ["Si", 0.3764, 0.8736, 0.2987], ["Si", 0.6236, 0.1264, 0.2987], ["Si", 0.8764, 0.3736, 0.2987], ["Si", 0.6236, 0.6264, 0.2987], ["Si", 0.8764, 0.8736, 0.2987], ["Si", 0.9986, 0.0014, 0.2569], ["Si", 0.2514, 0.2486, 0.2569], ["Si", 0.9986, 0.5014, 0.2569], ["Si", 0.2514, 0.7486, 0.2569], ["Si", 0.4986, 0.0014, 0.2569], ["Si", 0.7514, 0.2486, 0.2569], ["Si", 0.4986, 0.5014, 0.2569], ["Si", 0.7514, 0.7486, 0.2569], ["Ge", 0.1236, 0.3736, 0.2143], ["Si", 0.3764, 0.1264, 0.2143], ["Ge", 0.1236, 0.8736, 0.2143], ["Si", 0.3764, 0.6264, 0.2143], ["Ge", 0.6236, 0.3736, 0.2143], ["Si", 0.8764, 0.1264, 0.2143], ["Ge", 0.6236, 0.8736, 0.2143], ["Si", 0.8764, 0.6264, 0.2143], ["Si", 0.9986, 0.2486, 0.1707], ["Ge", 0.2514, 0.0014, 0.1707], ["Si", 0.9986, 0.7486, 0.1707], ["Ge", 0.2514, 0.5014, 0.1707], ["Si", 0.4986, 0.2486, 0.1707], ["Ge", 0.7514, 0.0014, 0.1707], ["Si", 0.4986, 0.7486, 0.1707], ["Ge", 0.7514, 0.5014, 0.1707], ["Si", 0.1236, 0.1264, 0.128], ["Si", 0.3764, 0.3736, 0.128], ["Si", 0.1236, 0.6264, 0.128], ["Si", 0.3764, 0.8736, 0.128], ["Si", 0.6236, 0.1264, 0.128], ["Si", 0.8764, 0.3736, 0.128], ["Si", 0.6236, 0.6264, 0.128], ["Si", 0.8764, 0.8736, 0.128], ["Si", 0.9963, 0.0032, 0.0864], ["Si", 0.2508, 0.2557, 0.0833], ["Si", 0.0002, 0.502, 0.085], ["Si", 0.2555, 0.7474, 0.0868], ["Si", 0.4927, 0.0081, 0.0882], ["Si", 0.7547, 0.2496, 0.082], ["Si", 0.5066, 0.4926, 0.085], ["Si", 0.7553, 0.7497, 0.086], ["Ge", 0.1168, 0.3774, 0.0376], ["Si", 0.3897, 0.1402, 0.0416], ["Ge", 0.1278, 0.8771, 0.047], ["Si", 0.3862, 0.6241, 0.0454], ["Ge", 0.6381, 0.3835, 0.0354], ["Si", 0.8809, 0.1207, 0.0383], ["Ge", 0.6081, 0.8694, 0.05], ["Si", 0.8929, 0.6374, 0.0418], ["Si", 0.0248, 0.2253, 0.9928], ["Ge", 0.236, 0.0269, 0.0066], ["Si", 0.0282, 0.7561, 0.9977], ["Ge", 0.2343, 0.541, 0.9997], ["Si", 0.5299, 0.238, 0.9943], ["Ge", 0.7167, 0.0008, 0.0045], ["Si", 0.5204, 0.7294, 0.0027], ["Ge", 0.7593, 0.5493, 0.9915], ["N", 0.1801, 0.9842, 0.6157], ["Al", 0.0798, 0.8959, 0.7952], ["Al", 0.8745, 0.8147, 0.502], ["Al", 0.8939, 0.5941, 0.5711], ["O", 0.2596, 0.9518, 0.9532], ["Al", 0.0352, 0.2822, 0.6403], ["Al", 0.5367, 0.2581, 0.7821], ["O", 0.313, 0.7305, 0.5748], ["O", 0.2491, 0.8148, 0.4691], ["Al", 0.7073, 0.5201, 0.804], ["O", 0.0077, 0.6344, 0.7026], ["O", 0.1237, 0.8844, 0.6906], ["Al", 0.1685, 0.168, 0.7209], ["Al", 0.6546, 0.2018, 0.5083], ["N", 0.6991, 0.3434, 0.7969], ["O", 0.3958, 0.0363, 0.4708], ["O", 0.1105, 0.7703, 0.7614], ["Al", 0.3375, 0.7954, 0.8448], ["O", 0.2871, 0.4852, 0.5973], ["Al", 0.5527, 0.7409, 0.6575], ["O", 0.4953, 0.246, 0.725], ["N", 0.4172, 0.1471, 0.811], ["N", 0.5047, 0.5491, 0.5382], ["Al", 0.0864, 0.3704, 0.7684], ["N", 0.3716, 0.9051, 0.7487], ["Al", 0.5484, 0.9698, 0.6294], ["Al", 0.1199, 0.853, 0.8709], ["Al", 0.2001, 0.6429, 0.781], ["Al", 0.2511, 0.5179, 0.6511], ["Al", 0.1572, 0.4277, 0.8516], ["N", 0.6045, 0.612, 0.4465], ["N", 0.9072, 0.6771, 0.6189], ["O", 0.5647, 0.5535, 0.83], ["Al", 0.88, 0.562, 0.7277], ["O", 0.6622, 0.7171, 0.5495], ["N", 0.3722, 0.4425, 0.681], ["Al", 0.516, 0.4567, 0.6557], ["N", 0.9855, 0.2319, 0.7679], ["O", 0.799, 0.9237, 0.5377], ["N", 0.4696, 0.2931, 0.9469], ["Al", 0.7848, 0.3442, 0.6707], ["N", 0.0464, 0.1557, 0.6813], ["Al", 0.3412, 0.5847, 0.5571], ["N", 0.4605, 0.1301, 0.6268], ["Al", 0.8384, 0.3267, 0.7659], ["N", 0.6522, 0.6737, 0.9847], ["Al", 0.5473, 0.1908, 0.674], ["N", 0.3514, 0.6662, 0.8061], ["Al", 0.396, 0.4265, 0.9171], ["Al", 0.3467, 0.1683, 0.5052], ["O", 0.2214, 0.5064, 0.523], ["Al", 0.9009, 0.936, 0.9237], ["Al", 0.6142, 0.5874, 0.5811], ["N", 0.1508, 0.678, 0.9722], ["N", 0.6068, 0.0291, 0.6851], ["Al", 0.6197, 0.3425, 0.9117], ["N", 0.9498, 0.4599, 0.474], ["Al", 0.3496, 0.9908, 0.8002], ["O", 0.5459, 0.4883, 0.9079], ["O", 0.9708, 0.2809, 0.9501], ["O", 0.2949, 0.1503, 0.8947], ["O", 0.6183, 0.7397, 0.8995], ["N", 0.0927, 0.4441, 0.6433], ["O", 0.8395, 0.0255, 0.7355], ["O", 0.0603, 0.9784, 0.9009], ["O", 0.2153, 0.312, 0.739], ["O", 0.253, 0.2786, 0.472], ["O", 0.7528, 0.4904, 0.5768], ["O", 0.7794, 0.8279, 0.7919], ["Al", 0.8047, 0.9904, 0.791], ["N", 0.8229, 0.1925, 0.4843], ["Al", 0.2736, 0.806, 0.6198], ["Al", 0.2819, 0.7923, 0.9482], ["Al", 0.8493, 0.1155, 0.6002], ["O", 0.9667, 0.0915, 0.5607], ["N", 0.2185, 0.9151, 0.8282], ["Al", 0.3732, 0.361, 0.7288], ["Al", 0.7096, 0.749, 0.7434], ["N", 0.6325, 0.1315, 0.9774], ["Al", 0.0141, 0.1609, 0.8179], ["N", 0.4386, 0.7889, 0.963], ["O", 0.6733, 0.3715, 0.5001], ["Al", 0.8792, 0.5047, 0.8931], ["N", 0.58, 0.2178, 0.8761], ["Al", 0.6107, 0.6531, 0.5011], ["Al", 0.8925, 0.0538, 0.512], ["N", 0.4105, 0.8811, 0.6516], ["O", 0.8342, 0.0866, 0.9167], ["N", 0.717, 0.9098, 0.9526], ["Al", 0.0529, 0.5556, 0.5079], ["Al", 0.5333, 0.1466, 0.5751], ["Al", 0.051, 0.9941, 0.6547], ["O", 0.1539, 0.4928, 0.7978], ["Al", 0.4898, 0.9208, 0.708], ["Al", 0.8534, 0.7496, 0.8409], ["N", 0.691, 0.0861, 0.815], ["O", 0.9467, 0.4503, 0.7587], ["O", 0.2854, 0.0865, 0.6928], ["Al", 0.9752, 0.5633, 0.6533], ["O", 0.8456, 0.8192, 0.8909], ["Al", 0.7279, 0.2379, 0.844], ["Al", 0.7515, 0.7412, 0.9378], ["O", 0.0162, 0.4899, 0.5596], ["Al", 0.3102, 0.236, 0.8454], ["N", 0.8788, 0.9814, 0.642], ["N", 0.1437, 0.5814, 0.4518], ["Al", 0.4139, 0.5069, 0.8207], ["Al", 0.8246, 0.8046, 0.6407], ["Al", 0.3227, 0.043, 0.6407], ["Al", 0.4571, 0.1545, 0.9115], ["Al", 0.1414, 0.4184, 0.5857], ["Al", 0.1573, 0.6001, 0.9174], ["Al", 0.6722, 0.8702, 0.5677], ["N", 0.4238, 0.4453, 0.4634], ["Al", 0.9256, 0.1539, 0.7218], ["O", 0.7904, 0.8116, 0.6978], ["O", 0.4332, 0.3987, 0.779], ["N", 0.7766, 0.3571, 0.8946], ["O", 0.2105, 0.6833, 0.653], ["N", 0.9552, 0.9389, 0.476], ["Al", 0.826, 0.3601, 0.4825], ["Al", 0.6756, 0.0604, 0.9272], ["Al", 0.5123, 0.4017, 0.5091], ["N", 0.5493, 0.5975, 0.6318], ["N", 0.0549, 0.5033, 0.8869], ["Al", 0.2395, 0.9729, 0.4809], ["O", 0.5562, 0.9817, 0.5713], ["Al", 0.7663, 0.9732, 0.6895], ["O", 0.1554, 0.0425, 0.7573], ["O", 0.0137, 0.787, 0.8348], ["N", 0.8219, 0.5865, 0.9387], ["Al", 0.7347, 0.3312, 0.5956], ["N", 0.8698, 0.2717, 0.6262], ["N", 0.5302, 0.0051, 0.9027], ["N", 0.7436, 0.5944, 0.7548], ["O", 0.1481, 0.2622, 0.8311], ["N", 0.1464, 0.0726, 0.4425], ["O", 0.2723, 0.6532, 0.7301], ["N", 0.6633, 0.8383, 0.625], ["N", 0.485, 0.2377, 0.5284], ["O", 0.804, 0.2619, 0.716], ["O", 0.85, 0.4862, 0.6791], ["Al", 0.1401, 0.7249, 0.7042], ["N", 0.5498, 0.7622, 0.7184], ["Al", 0.4051, 0.7342, 0.752], ["N", 0.138, 0.1321, 0.9763], ["N", 0.3286, 0.4072, 0.8617], ["O", 0.9431, 0.6804, 0.5245], ["Al", 0.6375, 0.5952, 0.8785], ["Al", 0.1793, 0.0672, 0.9257], ["N", 0.7924, 0.5917, 0.8494], ["Al", 0.8854, 0.2388, 0.9076], ["O", 0.9591, 0.8425, 0.9645], ["O", 0.908, 0.2157, 0.8527], ["N", 0.7042, 0.1833, 0.5686], ["Al", 0.2633, 0.4501, 0.4718], ["Al", 0.2374, 0.9536, 0.7219], ["N", 0.6295, 0.3326, 0.6482], ["N", 0.6184, 0.119, 0.4557], ["O", 0.7447, 0.7538, 0.4765], ["Al", 0.1353, 0.0936, 0.5706], ["Al", 0.5498, 0.8586, 0.9284], ["O", 0.4576, 0.9038, 0.8312], ["N", 0.2354, 0.0683, 0.5282], ["O", 0.2807, 0.5076, 0.9433], ["N", 0.2372, 0.7453, 0.8935], ["O", 0.129, 0.2523, 0.5934], ["Al", 0.5494, 0.0502, 0.8446], ["O", 0.9641, 0.0073, 0.8076]]}, "definitions": "The barrier for holes is the channel's valence edge less the insulator's, and that for electrons is the insulator's conduction edge less the channel's. By our own rule, the glass's valence edge passes over one filled level for every 20 anions, which in oxides usually puts it 0.2 to 0.7 eV under the highest, and with nitrogen can put it further. Its conduction edge passes over up to as many empty levels that are spread over fewer than ten atoms.", "notes_on_the_results": {"why_null": "On silicon, melts by this potential put the conduction edges of Al₂O₃, AlN and ZrO₂ 0.9 to 1.7 eV below those from internal photoemission. Si₃Ge wasn't compared, but its faces are mostly silicon, so its barriers are left null too where the cations are mostly Al or mostly Zr."}, "run_times": ["r²SCAN and HSE06 on the channel's crystal in our DFT code (8 atoms): 120 s on 16 vCPUs (Intel Xeon).", "melt, quench and vibrations of the glass with PET-MAD, 6 runs (132 atoms): 2,852 to 2,933 s each on 4 vCPUs (AMD EPYC).", "r²SCAN relaxation of the glass in our DFT code, 6 runs (132 atoms): 133 to 817 s each on 16 vCPUs (AMD EPYC, Intel Xeon).", "levels of the glass in our DFT code, once with HSE06 and twice with dielectric-dependent PBE0, 6 runs (132 atoms): 118 to 254 s each on 16 vCPUs (AMD EPYC, Intel Xeon).", "melt and quench of the insulator on the channel with PET-MAD, 10 runs (257 atoms): 1,150 to 2,511 s each on 16 vCPUs (AMD EPYC).", "r²SCAN relaxation of the stack in our DFT code, 10 runs (257 atoms): 114 to 395 s each on 16 vCPUs (AMD EPYC, Intel Xeon)."]}